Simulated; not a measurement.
{"formula": "La2AuGe2", "space_group": "C2/m", "property": "magnetic ground state among collinear orders", "method": {"name": "r²SCAN", "program": "dft", "known_error": "On metals with no moment on V to Ni or in an f shell in our tests, it told rightly whether a magnet has a net moment or is an antiferromagnet in 4 of 7, gave moments to 7 of 18 that have no magnetic order, and made weak magnets' moments several times too large. Its competing phases and elements may have used any of our builds. Put on one zero, their energies agreed within 0.13 meV per atom in nine of ten, but about one magnetic run in fifty ended in another state."}, "notes": ["The moments are spins alone, and a site's is that within a sphere whose radius is about 0.4 of its atom's shortest bond.", "A label such as La1 counts that element's sites, in the structure's order.", "The values with spin–orbit coupling rest on a further run, with no atom moved and the spins started along c. All the others leave it out.", "r²SCAN can give a metal moments that are too large, or that the real one lacks, and can choose the wrong order."], "caution": "Some of these results are doubtful; see the notes after them.", "structure": {"cell": {"a": 11.37, "b": 4.517, "c": 11.26, "beta": 118.91}, "sites": [["La", "4i", 0.1003, 0, 0.4054], ["La", "4i", 0.289, 0, 0.8467], ["Au", "4i", 0.4402, 0, 0.1845], ["Ge", "4i", 0.0527, 0, 0.9254], ["Ge", "4i", 0.3819, 0, 0.389]], "relaxed_in": "r²SCAN", "starting_structure": "a calculated one from the Alexandria database"}, "values": {"magnetic_order": "antiferromagnetic", "kind_of_order_is_decided_in_this_method": false, "net_moment_μB_per_formula_unit": 0.0, "site_moments_μB": {"La1": [0.19, -0.19], "La2": [0.04, -0.04]}, "with_spin_orbit": {"sizes_of_spin_moments_μB": {"La": {"from": 0.03, "to": 0.19}}}, "without_it_on_the_same_k_points": {"sizes_of_spin_moments_μB": {"La": {"from": 0.04, "to": 0.19}}}, "list_of_orders": [{"order": "the ground state's order (spins opposed in all of the La1–La1 pairs at 8.27 Å)", "energy_meV_per_magnetic_atom": -2.1}, {"order": "parallel spins", "energy_meV_per_magnetic_atom": 0}, {"order": "no moments", "energy_meV_per_magnetic_atom": 35}]}, "ground_state": {"method": "r²SCAN", "program": "dft", "energy_above_hull_meV_per_atom": 43}, "notes_on_the_results": {"notes": ["By their coarse meshes of k-points, the list's energies can be several meV off.", "The magnetic order is undecided, since the lowest states are too close to rank with confidence. One of them has a net moment of 0.8 μB per formula unit, and the values are for another. Spins are parallel out to 7.42 Å, and opposed in half of the La1–La1 pairs at 8.27 Å and in none at 8.84 Å. The spins form (001) layers 1.9 to 8.0 Å apart, two up and two down.", "This is the lowest state found from 13 collinear starts. The list's distances and energies, per magnetic atom, are from rougher runs with fewer k-points, on the structure relaxed from parallel spins. With the full k-points, and relaxed only where that promised a gain, this state lies 2.1 meV per magnetic atom below parallel spins. Relaxing this order promised next to no gain, so its structure is the one to which the parallel start relaxed. The atoms that count as magnetic here are half of the La."]}}